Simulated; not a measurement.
{"material": "I-4 Ni₃P(110) on Fm-3m Ni(111)", "family": "joints between two conductors", "design": {"substrate": "Ni", "film": "Ni3P", "fit": 1}, "method": "One abrupt interface between two stoichiometric slabs in vacuum, at 0 K, with the film strained to the substrate. Indices are on the axes of each space group's standard setting. Each crystal was relaxed beforehand in r²SCAN+rVV10 in VASP. The learned potential PET-MAD ranked its faces and endings, and with D3 chose the arrangement, and but for magnetic metals and some other magnets set the film's thinning and inner displacements and each slab's far face, which DFT holds as they are. r²SCAN+rVV10 in our DFT code (PAW, 480 eV, dipole correction) relaxed up to 6 Å on each side of the interface, and the same atoms of each slab alone, for up to three pairs of endings. The values are those of the pair with the highest work of separation less the cost of its two cuts, which is the potential's less what the bare slabs gain in DFT.", "check_against_measurements": {"summary": "The works were compared with published values for 30 pairs. The 6 pairs of solid elements, whose values rest on estimated surface energies, were 0.27 J/m² off (root mean square), but the 24 of a metal on a carbide, nitride or boride, mostly measured as liquid drops and then raised by 28% (the median by which the solid metals' calculated surface energies exceed their liquids' measured surface tensions), were 1.3 J/m² too high on average, and their differences hardly beat predicting none (1.15 against 1.26 J/m²). The work functions of 41 faces, nearly all of elements, were 0.31 eV off, and 0.11 eV too low on average. Works between other compounds, and the distance, are unchecked. About a fifth of the library was added after this comparison: most of its magnets, ordered alloys and semimetals, every crystal of over 24 atoms, and those with Pr, Nd or a noble gas.", "properties": {"work of separation": {"bar": "missed, with an error in a change of 1.18 J/m², against a bar of 0.45 and 1.44 for predicting no change", "least_change_taken_as_resolved": "1.45 J/m²"}, "contact potential": {"bar": "missed, with an error in a change of 0.41 eV, against a bar of 0.30 and 0.82 for predicting no change", "least_change_taken_as_resolved": "0.45 eV"}}}, "warnings": ["Nothing tests how far the two crystals would react in time, or whether this interface could be grown. Other faces, endings or oxygen contents can give very different values."], "substrate": {"formula": "Ni", "space_group": "Fm-3m", "lattice_lengths_A": [3.469, 3.469, 3.469], "face": "(111)", "cells_in_the_ending": 1, "outer_planes_before_relaxing": "Ni, Ni at 2.0 Å", "bare_work_function_eV": 4.97}, "film": {"formula": "Ni3P", "space_group": "I-4", "lattice_lengths_A": [8.844, 8.844, 4.317], "face": "(110)", "cells_in_the_ending": 1, "outer_planes_before_relaxing": "Ni₂, NiP at 0.4 Å, P at 1.0 Å, Ni at 1.3 Å", "on_the_relaxed_bare_face": "each element's outermost atom lies at a depth of 0.0 Å for Ni and 0.1 Å for P", "note": "The lattice lengths are the unstrained crystal's, and the bare levels the strained film's.", "bare_work_function_eV": 4.88}, "fit": "1 cell of Ni₃P(110) on 5 of Ni(111), with [001] along [1-21], in 26.1 Å² and 62 atoms; the film is strained by −1.6% and −1.9% in the plane and +2.1% along its normal", "values": {"work_of_separation_J_per_m2": 3.5, "shortest_distance_across_A": 2.26, "contact_potential_eV": -0.09}, "standard_errors": {}, "definitions": {"work_of_separation_J_per_m2": "The energy to part the interface into two relaxed slabs, with the film still strained.", "shortest_distance_across_A": "The shortest distance between an atom of the substrate and one of the film.", "contact_potential_eV": "The film's work function less the substrate's, on the bare faces that join."}, "search": ["the learned potential PET-MAD, with D3's dispersion, relaxed 32 placings, and has a work of separation of 4.00 J/m² for this one", "Ni₃P ends, before relaxing and in one cell of its face, in Ni₂, NiP at 0.4 Å, P at 1.0 Å, Ni at 1.3 Å", "in the search, ferromagnetic Ni kept its bulk's structure throughout"], "other_endings": [], "bonding": "shortest distance across 2.26 Å (P–Ni, the film's atom first); contacts within 1.17 times their covalent radii and 0.7 Å of both atoms' shortest: P–Ni 11.5 per nm² at 2.26–2.52 Å, Ni–Ni 42.2 per nm² at 2.35–2.90 Å", "structure": {"cell_A": [[0.0, 4.249, 0.0], [-6.132, -2.124, 0.0], [0.0, 0.0, 36.0]], "symbols": "Ni Ni Ni Ni Ni Ni Ni Ni Ni Ni Ni Ni Ni Ni Ni Ni Ni Ni Ni Ni Ni Ni Ni Ni Ni Ni Ni Ni Ni Ni Ni Ni P Ni P Ni Ni Ni Ni Ni Ni P Ni P Ni Ni Ni Ni P Ni P Ni Ni Ni Ni Ni Ni P Ni P Ni Ni", "substrate_atoms": 30, "positions_from_the_learned_potential_A": [[-3.68, 0.71, 6.52], [-4.91, 1.42, 8.52], [-4.91, 0.0, 10.52], [-3.68, 0.71, 12.52], [-4.91, 1.42, 14.53], [-4.91, 0.0, 16.53], [-1.23, 0.71, 6.52], [-2.45, 1.42, 8.52], [-2.45, 0.0, 10.52], [-1.23, 0.71, 12.52], [-2.45, 1.42, 14.53], [-2.45, 0.0, 16.53], [-2.45, 2.83, 6.52], [-3.68, -0.71, 8.52], [-3.68, 2.12, 10.52], [-2.45, 2.83, 12.52], [-3.68, -0.71, 14.53], [-3.68, 2.12, 16.53], [-4.91, -1.42, 6.52], [-6.13, -0.71, 8.52], [0.0, 0.0, 10.52], [-4.91, -1.42, 12.52], [0.0, 1.42, 14.53], [0.0, 0.0, 16.53], [-0.0, 2.83, 6.52], [-1.23, 3.54, 8.52], [-1.23, 2.12, 10.52], [0.0, 2.83, 12.52], [-1.23, 3.54, 14.53], [-1.23, 2.12, 16.53], [-0.61, 2.8, 29.48], [-4.38, -0.29, 29.42], [-6.13, -1.46, 29.31], [-2.14, 0.77, 29.15], [-2.66, 2.87, 28.78], [-4.48, 1.74, 28.32], [-0.88, 3.9, 27.35], [-5.78, -0.32, 27.32], [-3.44, -0.3, 26.95], [-2.23, 1.81, 26.83], [-4.81, 1.75, 25.94], [-0.52, 0.83, 25.61], [-0.93, 2.96, 24.99], [-3.15, 2.79, 25.05], [-4.93, -0.3, 24.66], [-2.56, 0.66, 24.63], [-0.55, 0.66, 23.29], [-4.32, 1.82, 23.3], [-6.09, 0.66, 22.88], [-2.2, 2.97, 22.93], [-2.61, 0.85, 22.31], [-4.43, -0.37, 21.98], [-0.88, 1.79, 21.09], [-5.78, 1.83, 21.01], [-3.46, 1.81, 20.56], [-2.2, -0.34, 20.57], [-4.78, -0.31, 19.62], [-0.54, 2.92, 19.25], [-1.08, 0.83, 18.66], [-3.26, 0.7, 18.41], [-5.0, 1.9, 18.52], [-2.56, 2.84, 18.49]], "relaxed_positions_A": [[-3.68, 0.71, 6.52], [-4.91, 1.42, 8.52], [-4.91, 0.0, 10.52], [-3.68, 0.7, 12.53], [-4.91, 1.39, 14.53], [-4.89, -0.04, 16.75], [-1.23, 0.71, 6.52], [-2.45, 1.42, 8.52], [-2.45, 0.0, 10.52], [-1.22, 0.71, 12.52], [-2.44, 1.42, 14.5], [-2.42, 0.02, 16.5], [-2.45, 2.83, 6.52], [-3.68, -0.71, 8.52], [-3.68, 2.12, 10.52], [-2.46, 2.83, 12.52], [-3.68, -0.7, 14.54], [-3.69, 2.09, 16.45], [-4.91, -1.42, 6.52], [-6.13, -0.71, 8.52], [0.0, 0.0, 10.52], [-4.9, -1.42, 12.53], [0.02, 1.42, 14.54], [-0.0, 0.01, 16.45], [0.0, 2.83, 6.52], [-1.23, 3.54, 8.52], [-1.23, 2.12, 10.52], [0.0, 2.83, 12.52], [-1.22, 3.54, 14.49], [-1.19, 2.15, 16.49], [-0.62, 2.8, 29.51], [-4.39, -0.29, 29.45], [-6.13, -1.46, 29.34], [-2.15, 0.77, 29.18], [-2.67, 2.88, 28.81], [-4.49, 1.75, 28.35], [-0.89, 3.9, 27.38], [-5.79, -0.32, 27.34], [-3.45, -0.3, 26.98], [-2.24, 1.81, 26.85], [-4.82, 1.75, 25.97], [-0.53, 0.83, 25.64], [-0.94, 2.96, 25.02], [-3.16, 2.8, 25.07], [-4.94, -0.3, 24.69], [-2.57, 0.66, 24.66], [-0.55, 0.66, 23.3], [-4.31, 1.82, 23.31], [-6.09, 0.67, 22.9], [-2.19, 2.97, 22.93], [-2.61, 0.84, 22.31], [-4.44, -0.37, 21.98], [-0.9, 1.8, 21.1], [-5.79, 1.83, 21.02], [-3.47, 1.82, 20.57], [-2.24, -0.32, 20.53], [-4.83, -0.32, 19.62], [-0.56, 2.94, 19.24], [-1.06, 0.84, 18.63], [-3.25, 0.68, 18.49], [-5.0, 1.9, 18.5], [-2.58, 2.82, 18.44]], "largest_force_eV_per_A": 0.062}, "run_times": ["structure search with the learned potential PET-MAD and D3 (62 atoms): 109 s on 16 vCPUs (AMD EPYC).", "r²SCAN+rVV10 relaxation of a slab in our DFT code, 3 runs (30 to 62 atoms): 36 to 389 s each on 16 vCPUs (AMD EPYC, Intel Xeon).", "r²SCAN+rVV10 single point of a slab in our DFT code, 3 runs (30 to 62 atoms): 26 to 387 s each on 16 vCPUs (AMD EPYC, Intel Xeon)."]}